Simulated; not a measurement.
{"formula": "Mg2Pd2Pt4B", "space_group": "I4/mmm", "property": "plasma frequency and Fermi velocity", "method": {"name": "r²SCAN", "program": "The DFT code and BoltzTraP2 26.3.1", "known_error": "In our tests on 28 metals, its plasma frequencies missed the measured ones by 13% in the median and were mostly too high, most of all in the magnets Fe and FeSn, at 1.7 and 2.6 times the measured."}, "notes": ["BoltzTraP2 interpolated the bands from 936 irreducible k-points. The sums over the Fermi surface are at 300 K, without spin–orbit coupling. The plasma frequency is Drude's, unscreened. All electrons are taken to have one mean free path λ, which isn't calculated. Correlations that make electrons heavier are left out."], "values": {"plasma_frequency_eV": 3.89, "rms_fermi_velocity_1e5_m_per_s": 4.71, "resistivity_times_mean_free_path_1e-16_ohm_m2": 17.7, "lowest_plasma_frequency_eV": 3.61, "highest_plasma_frequency_eV": 4.02, "resistivity_times_mean_free_path_along_best_axis_1e-16_ohm_m2": 16.9, "resistivity_times_mean_free_path_along_worst_axis_1e-16_ohm_m2": 19.9}, "structure": {"cell": {"a": 5.659, "c": 8.211}, "sites": [["Mg", "4d", 0, 0.5, 0.25], ["Pd", "4e", 0, 0, 0.2559], ["Pt", "8h", 0.2581, 0.2581, 0], ["B", "2a", 0, 0, 0]], "relaxed_in": "r²SCAN", "starting_structure": "a calculated one from the Alexandria database"}, "ground_state": {"method": "r²SCAN", "program": "dft", "energy_above_hull_meV_per_atom": 0, "magnetic_order": "none"}, "notes_on_the_results": {"notes": ["The plasma frequency is 4.02 eV in the ab plane and 3.61 along c, with a root mean square of 3.89. On their own k-mesh, these sums have 0.38 states per eV and atom at the Fermi level.", "The resistivity times λ is 16.9 × 10⁻¹⁶ Ω m² in the ab plane and 19.9 along c, with a harmonic mean of 17.7."]}, "run_times": {"this_property": ["r²SCAN single point with band energies, 2 runs (9 atoms, 7×7×7 k-mesh): 11 s (bands at 59 k-points) and 16 s (bands at 153 k-points) on 4 vCPUs (AMD EPYC).", "r²SCAN single point with band energies, 5 runs (9 atoms, 7×7×7 k-mesh): from 9 s (bands at 349 k-points) to 15 s (bands at 320 k-points) on 16 vCPUs (AMD EPYC), summing to 64 s.", "BoltzTraP2, band interpolation and Boltzmann transport, 4 runs (9 atoms, 10 bands): from 10 s (59 irreducible k-points) to 20 s (936 irreducible k-points) on 4 vCPUs (AMD EPYC), summing to 54 s.", "Together these used 22 vCPU-minutes."]}}